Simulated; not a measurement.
{"material": "amorphous Ca₂Sc₂O₅ on 4H-SiC", "family": "amorphous insulators on GaN and silicon carbide", "design": {"channel": "4H-SiC", "host": "Ca", "guest": "Sc", "share": 0.5, "nitrogen": 0}, "what": "one cell of amorphous Ca₂Sc₂O₅", "formula": "Ca24Sc24O60", "method": "Quenched from the melt with the learned potential PET-MAD, which also gave the vibrations, and relaxed with its cell in r²SCAN (our DFT code). The gap with vibrations is from one snapshot, so its difference from the gap at rest is noisy. A gap is at Γ. It passes over one filled level for every 20 anions, and up to as many empty ones that are spread over fewer than ten atoms. Our DFT code is version 0.2.0, and VASP is version 6.6.1, in our patched build r10. PET-MAD gives forces in two ways, as the gradient of its energy and by a quicker direct prediction, which needn't agree with it. This cell was quenched with the gradient, and the glasses in the method's own check against measurements with the direct forces. The optical permittivity is from r²SCAN in VASP.", "check_against_measurements": {"summary": "Barriers for holes were compared with 18 photoemission values from three groups, mostly of simple oxides on GaN. A change of insulator within one group's values was 0.63 eV off, against 1.03 eV for predicting no change, but among the metal oxides alone it was hardly better than predicting no change. Barriers for electrons failed the same check (1.6 eV off, no better than no change), and oxynitrides, the interface's own dipole and the other properties are unchecked.", "properties": {"barrier for holes": {"bar": "missed, with an error in a change of 0.63 eV, where 0.5 was allowed and predicting no change gives 1.03", "least_change_taken_as_resolved": "0.65 eV"}}, "failed": {"barrier for electrons": "an error in a change of 1.63 eV, against a bar of 0.50 and 1.60 for predicting no change"}}, "known_limit": "Against 12 measured cases on GaN and SiC, ten of this method's conduction edges were within about 0.8 eV, as often high as low. MgO's was about 3 eV too low, and that of an oxide of Al and Ti 1.5 eV too high. So a change in the barrier for electrons between insulators was no better than predicting none.", "caveats": ["By our own rule, a cell is partly crystallised if its cations' strongest Bragg peak is over half a perfect crystal's. Glassy ones have 0.15 to 0.4 of it, and some lie between.", "The hybrid's gaps of these glasses can miss those of real films by about 2 eV either way. Silica's is 9.9 eV against a measured 8.9 (Afanas'ev and Stesmans, 2000), and MgO's barriers on GaN are 2.3 eV for holes and 0.1 for electrons, against a measured 1.2 and 2.8 (Supardan and colleagues, 2019)."], "quench_ps": 13.8, "partly_crystallised": false, "density_g_cm3": 3.251, "optical_permittivity_zz": 3.596, "gap_ev": {"r2scan": 4.032, "hse06": 5.04, "dielectric_dependent_pbe0": 6.026, "dielectric_dependent_pbe0_with_vibrations": 5.668}, "cations": {"Ca": {"anions_around": 5.542, "median_bond_angstrom": 2.35}, "Sc": {"anions_around": 5.375, "median_bond_angstrom": 2.075}}, "largest_force_left_ev_angstrom": 0.041, "structure_from_learned_potential": {"lattice_angstrom": [[11.581, 0.0, 0.0], [0.0, 11.581, 0.0], [0.0, 0.0, 11.581]], "sites_fractional": [["Sc", 0.0499, 0.318, 0.616], ["Ca", 0.7396, 0.6414, 0.3677], ["Sc", 0.3293, 0.7017, 0.0431], ["O", 0.1327, 0.7904, 0.3805], ["Ca", 0.0209, 0.6593, 0.2871], ["O", 0.3902, 0.2972, 0.3904], ["Ca", 0.069, 0.1525, 0.4075], ["Sc", 0.027, 0.0852, 0.9579], ["O", 0.5061, 0.4058, 0.6625], ["O", 0.2168, 0.0388, 0.3231], ["O", 0.6702, 0.2036, 0.1673], ["Sc", 0.4962, 0.664, 0.516], ["O", 0.6392, 0.5611, 0.5112], ["O", 0.2197, 0.7265, 0.668], ["O", 0.5538, 0.8547, 0.6428], ["O", 0.1961, 0.2156, 0.5959], ["Sc", 0.1624, 0.5795, 0.7628], ["Sc", 0.07, 0.622, 0.0161], ["Ca", 0.8301, 0.087, 0.1679], ["Sc", 0.2161, 0.9157, 0.4529], ["Ca", 0.0918, 0.8172, 0.7791], ["Ca", 0.7913, 0.7875, 0.6174], ["O", 0.9821, 0.3289, 0.4578], ["O", 0.5201, 0.0509, 0.3995], ["Sc", 0.2842, 0.0961, 0.7261], ["O", 0.903, 0.0809, 0.3437], ["O", 0.6988, 0.2673, 0.7524], ["Ca", 0.2251, 0.6469, 0.4819], ["Ca", 0.5511, 0.7707, 0.1984], ["O", 0.2917, 0.4514, 0.7923], ["O", 0.5153, 0.3855, 0.9127], ["O", 0.9042, 0.6899, 1.0], ["O", 0.9109, 0.9624, 0.0123], ["O", 0.3094, 0.2081, 0.8699], ["O", 0.8894, 0.4175, 0.6855], ["Sc", 0.4478, 0.5153, 0.7963], ["O", 0.729, 0.6838, 0.1689], ["Ca", 0.1296, 0.8809, 0.2011], ["O", 0.0654, 0.9847, 0.5233], ["Ca", 0.2994, 0.9849, 0.9727], ["Sc", 0.5734, 0.7447, 0.8118], ["O", 0.0014, 0.5053, 0.1332], ["O", 0.1484, 0.2853, 0.2669], ["Sc", 0.1777, 0.3305, 0.8758], ["O", 0.7465, 0.9446, 0.5055], ["Sc", 0.42, 0.2454, 0.9967], ["Ca", 0.3121, 0.3841, 0.5867], ["O", 0.4438, 0.1586, 0.6682], ["O", 0.9075, 0.1718, 0.6358], ["O", 0.5491, 0.153, 0.9183], ["O", 0.2919, 0.9831, 0.5943], ["Ca", 0.5023, 0.1864, 0.2627], ["Sc", 0.8156, 0.5448, 0.1148], ["O", 0.6885, 0.3055, 0.4187], ["O", 0.404, 0.8511, 0.0708], ["O", 0.6944, 0.9245, 0.1543], ["O", 0.373, 0.9501, 0.8003], ["O", 0.4218, 0.6103, 0.1607], ["O", 0.0802, 0.4767, 0.9102], ["O", 0.9436, 0.8312, 0.2341], ["Sc", 0.5084, 0.4933, 0.0704], ["Ca", 0.7815, 0.137, 0.4771], ["Sc", 0.8286, 0.8221, 0.1193], ["O", 0.7288, 0.6921, 0.7811], ["Ca", 0.87, 0.561, 0.8306], ["Ca", 0.7152, 0.4064, 0.6035], ["Ca", 0.367, 0.1312, 0.4821], ["O", 0.9008, 0.2918, 0.1848], ["O", 0.5832, 0.7617, 0.3895], ["O", 0.6294, 0.8896, 0.8878], ["O", 0.1192, 0.5189, 0.3658], ["O", 0.0042, 0.6493, 0.731], ["O", 0.1219, 0.0213, 0.8144], ["Ca", 0.6966, 0.2878, 0.9892], ["Sc", 0.3611, 0.8305, 0.6611], ["Ca", 0.5631, 0.9946, 0.0401], ["Sc", 0.9728, 0.3504, 0.0363], ["O", 0.3849, 0.54, 0.4617], ["O", 0.8859, 0.2023, 0.9479], ["O", 0.4573, 0.6615, 0.6974], ["Sc", 0.5828, 0.9129, 0.4721], ["O", 0.8884, 0.7044, 0.47], ["O", 0.4068, 0.3627, 0.126], ["O", 0.1979, 0.6921, 0.9072], ["O", 0.3643, 0.7942, 0.4892], ["O", 0.3767, 0.1198, 0.1104], ["Ca", 0.9245, 0.8971, 0.4136], ["Ca", 0.528, 0.4113, 0.4465], ["Ca", 0.2932, 0.4352, 0.2823], ["Sc", 0.0082, 0.0387, 0.6716], ["O", 0.6614, 0.4458, 0.1408], ["O", 0.119, 0.2469, 0.0222], ["O", 0.4835, 0.6261, 0.9324], ["O", 0.8301, 0.434, 0.9711], ["O", 0.1417, 0.0276, 0.0777], ["O", 0.9165, 0.9053, 0.7226], ["Ca", 0.5546, 0.0139, 0.759], ["Ca", 0.8201, 0.8525, 0.8765], ["O", 0.1705, 0.7009, 0.133], ["O", 0.1394, 0.472, 0.6175], ["Ca", 0.9725, 0.5546, 0.5552], ["Sc", 0.5296, 0.2701, 0.7682], ["Sc", 0.8711, 0.2662, 0.7809], ["Sc", 0.0117, 0.3964, 0.3013], ["Sc", 0.211, 0.1567, 0.172], ["Sc", 0.7484, 0.3395, 0.2588], ["O", 0.0527, 0.2608, 0.7874], ["O", 0.8444, 0.4937, 0.2914]]}, "structure_after_r2scan": {"lattice_angstrom": [[11.33, 0.008, -0.149], [0.008, 11.577, 0.12], [-0.149, 0.12, 11.689]], "sites_fractional": [["Sc", 0.056, 0.3117, 0.6129], ["Ca", 0.7429, 0.6429, 0.3692], ["Sc", 0.3308, 0.7017, 0.042], ["O", 0.1404, 0.7928, 0.3758], ["Ca", 0.023, 0.6647, 0.284], ["O", 0.3979, 0.3043, 0.3934], ["Ca", 0.0601, 0.1537, 0.4048], ["Sc", 0.0254, 0.0901, 0.9539], ["O", 0.4985, 0.4106, 0.679], ["O", 0.22, 0.0428, 0.3258], ["O", 0.6695, 0.2043, 0.1626], ["Sc", 0.4962, 0.6519, 0.5196], ["O", 0.6343, 0.5442, 0.4935], ["O", 0.2206, 0.7246, 0.6706], ["O", 0.5522, 0.8635, 0.6577], ["O", 0.1957, 0.2095, 0.5897], ["Sc", 0.1527, 0.5802, 0.7579], ["Sc", 0.0669, 0.621, 0.0151], ["Ca", 0.8318, 0.085, 0.1671], ["Sc", 0.2164, 0.9187, 0.4547], ["Ca", 0.1034, 0.8206, 0.7846], ["Ca", 0.8382, 0.7718, 0.6247], ["O", 0.9833, 0.3326, 0.4556], ["O", 0.5426, 0.055, 0.4249], ["Sc", 0.2862, 0.0962, 0.7285], ["O", 0.8859, 0.0853, 0.3467], ["O", 0.6855, 0.2437, 0.7491], ["Ca", 0.2207, 0.6493, 0.4855], ["Ca", 0.5504, 0.7733, 0.2056], ["O", 0.2844, 0.4607, 0.8091], ["O", 0.5184, 0.3881, 0.9233], ["O", 0.9033, 0.6954, 0.0031], ["O", 0.9036, 0.9711, 0.0061], ["O", 0.3165, 0.2161, 0.8687], ["O", 0.8703, 0.4103, 0.6795], ["Sc", 0.4448, 0.5191, 0.8043], ["O", 0.733, 0.6884, 0.1752], ["Ca", 0.1494, 0.8774, 0.1985], ["O", 0.0613, 0.9823, 0.5181], ["Ca", 0.2978, 0.996, 0.9721], ["Sc", 0.5786, 0.7491, 0.8107], ["O", 0.003, 0.5044, 0.134], ["O", 0.1502, 0.286, 0.2678], ["Sc", 0.1741, 0.3319, 0.8733], ["O", 0.7545, 0.9217, 0.5123], ["Sc", 0.4211, 0.2499, 0.0077], ["Ca", 0.3278, 0.3863, 0.567], ["O", 0.442, 0.1606, 0.6705], ["O", 0.9031, 0.1662, 0.6244], ["O", 0.5455, 0.1525, 0.927], ["O", 0.2905, 0.9844, 0.5982], ["Ca", 0.5155, 0.1829, 0.2779], ["Sc", 0.8138, 0.5463, 0.1231], ["O", 0.6695, 0.2973, 0.4036], ["O", 0.3949, 0.8549, 0.0766], ["O", 0.6934, 0.9264, 0.1628], ["O", 0.3756, 0.9519, 0.8055], ["O", 0.4274, 0.6114, 0.1658], ["O", 0.0608, 0.4743, 0.9055], ["O", 0.953, 0.8434, 0.225], ["Sc", 0.5106, 0.4967, 0.072], ["Ca", 0.7566, 0.1192, 0.4763], ["Sc", 0.8286, 0.8276, 0.1159], ["O", 0.7342, 0.6958, 0.7776], ["Ca", 0.8642, 0.5513, 0.8261], ["Ca", 0.6819, 0.3854, 0.5898], ["Ca", 0.373, 0.1345, 0.4871], ["O", 0.9068, 0.2889, 0.1817], ["O", 0.581, 0.7554, 0.3955], ["O", 0.6353, 0.8889, 0.8961], ["O", 0.1193, 0.5204, 0.3666], ["O", 0.9921, 0.6555, 0.7242], ["O", 0.1298, 0.0233, 0.8199], ["Ca", 0.6983, 0.2817, 0.9846], ["Sc", 0.3655, 0.8326, 0.6646], ["Ca", 0.5613, 0.9926, 0.042], ["Sc", 0.9696, 0.3542, 0.0324], ["O", 0.3824, 0.5413, 0.4511], ["O", 0.8852, 0.2143, 0.9401], ["O", 0.4629, 0.6603, 0.6969], ["Sc", 0.5844, 0.9004, 0.4873], ["O", 0.9043, 0.6978, 0.459], ["O", 0.4049, 0.3699, 0.1316], ["O", 0.1937, 0.6881, 0.9077], ["O", 0.3699, 0.7974, 0.4962], ["O", 0.3791, 0.1223, 0.1184], ["Ca", 0.9219, 0.8971, 0.404], ["Ca", 0.5314, 0.4445, 0.3581], ["Ca", 0.2825, 0.4393, 0.2775], ["Sc", 0.0163, 0.0416, 0.6668], ["O", 0.6526, 0.4528, 0.1711], ["O", 0.122, 0.2519, 0.0203], ["O", 0.4833, 0.632, 0.9364], ["O", 0.8134, 0.4434, 0.9838], ["O", 0.1386, 0.0316, 0.08], ["O", 0.9294, 0.9109, 0.7285], ["Ca", 0.5657, 0.0215, 0.7659], ["Ca", 0.8277, 0.8505, 0.8742], ["O", 0.1738, 0.6952, 0.1325], ["O", 0.1385, 0.4691, 0.6181], ["Ca", 0.9615, 0.5277, 0.5323], ["Sc", 0.5148, 0.2696, 0.7793], ["Sc", 0.8629, 0.2578, 0.7647], ["Sc", 0.0133, 0.3979, 0.2969], ["Sc", 0.2122, 0.1573, 0.1761], ["Sc", 0.7546, 0.3303, 0.2602], ["O", 0.0529, 0.2505, 0.7803], ["O", 0.8498, 0.4914, 0.2972]]}, "run_times": ["r²SCAN and HSE06 on the channel's crystal in our DFT code (8 atoms): 8 s on 16 vCPUs (Intel Xeon).", "melt and quench of the insulator on the channel with PET-MAD, 10 runs (279 atoms): 762 to 2,380 s each on 16 vCPUs (AMD EPYC, Intel Xeon).", "r²SCAN relaxation of the stack in our DFT code, 10 runs (375 atoms): 216 to 611 s each on 16 vCPUs (AMD EPYC, Intel Xeon).", "melt, quench and vibrations of the glass with PET-MAD, on its energy's gradient, 6 runs (108 atoms): 1,648 to 3,803 s each on 4 vCPUs (AMD EPYC, Intel Xeon).", "r²SCAN relaxation of the glass in our DFT code, 6 runs (108 atoms): 116 to 347 s each on 16 vCPUs (AMD EPYC, Intel Xeon).", "levels of the glass in our DFT code, once with HSE06 and twice with dielectric-dependent PBE0, 6 runs (108 atoms): 269 to 684 s each on 16 vCPUs (AMD EPYC, Intel Xeon)."]}